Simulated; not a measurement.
{"formula": "MgF2", "space_group": "I4_1/amd", "property": "lattice thermal conductivity", "of": {"temperature_K": 300}, "method": {"name": "the phonons' Boltzmann equation with three-phonon, four-phonon and isotope scattering, and wave-like tunnelling between branches, on forces from r²SCAN", "program": "The DFT code, phono3py 4.13 and FourPhonon 1.3, with our own scripts for the force constants", "known_error": "In our test of r²SCAN near 300 K on 44 crystals that are bonded in three dimensions, it lay typically 13% above single crystals' measured values and 50% above polycrystals', and one in ten was off by a factor of 2."}, "notes": ["The conductivity is a mean over directions, for the perfect lattice as it is at 0 K, whether or not that survives to this temperature.", "The force constants were fitted to the forces in 108 randomly displaced supercells, with Born charges found by perturbation theory with r²SCAN.", "The strongest bonds set the cubic forces' share, which says little of a loosely held atom.", "The carriers' medians are weighted by the heat that each mode carries, and that of the free path needn't be the product of the other two. These medians follow whichever modes still carry the heat, so more scattering can raise them.", "Branches are counted from the lowest at each wavevector.", "The phonons' mesh has 2,250 wavevectors, and a listed mode's share of the heat is that of all its equivalent wavevectors together. The modes nearest Γ also stand for the longer waves that the mesh misses, so their shares, and those of the lowest frequencies, depend on the mesh.", "Tunnelling between branches is in the conductivity, and is left out of the shares of the heat and of the medians.", "Wavevectors q are in the reciprocal axes of the conventional cell.", "The remaining notes are on the crystal's structure and ground state.", "The gap of a halide in r²SCAN is typically 25 to 35% too narrow, by our tests."], "structure": {"origin_choice": 2, "cell": {"a": 3.879, "c": 9.546}, "sites": [["Mg", "4a", 0, 0.75, 0.125], ["F", "8e", 0, 0.25, 0.0861]], "relaxed_in": "r²SCAN", "starting_structure": "a calculated one from the Alexandria database"}, "values": {"conductivity_W_per_m_K": 16, "conductivity_by_axis_W_per_m_K": {"a": 19, "b": 19, "c": 9.9}, "isotopically_pure_conductivity_W_per_m_K": 16, "conductivity_in_100_nm_grains_W_per_m_K": 12, "conductivity_by_axis_within_one_100_nm_grain_W_per_m_K": {"a": 14, "b": 14, "c": 7.1}, "frequency_below_which_heat_is_carried_in_100_nm_grains_cm-1": {"50%": 135, "90%": 317}, "percent_of_heat_by_the_lowest_three_branches_in_100_nm_grains": 60, "lattice_thermal_diffusivity_mm2_per_s": 5.6, "isochoric_heat_capacity_MJ_per_m3_K": 2.79, "heat_carriers": {"median_free_path_nm": 17, "median_speed_km_per_s": 3.4, "median_lifetime_ps": 5.1, "percent_of_heat_capacity_that_carries_half_the_heat": 4.1}, "frequency_below_which_heat_is_carried_cm-1": {"50%": 112, "90%": 287}, "percent_of_heat_by_frequency_cm-1": {"0 to 50": 19, "50 to 100": 24, "100 to 150": 22, "150 to 200": 12, "200 to 250": 10, "250 to 300": 5, "300 to 350": 4, "over 350": 4}, "percent_of_heat_by_branch": {"1": 28, "2": 21, "3": 19, "4": 6, "5": 5, "6": 5, "7 to 18": 16}, "modes_that_carry_the_most_heat": [{"branch": 1, "at": "q = (1/15, 0, 0)", "equivalent_wavevectors": 4, "frequency_cm-1": 16, "speed_km_per_s": 3.0, "lifetime_ps": 270, "percent_of_heat": 2.7}, {"branch": 2, "at": "q = (1/15, 0, 0)", "equivalent_wavevectors": 4, "frequency_cm-1": 18, "speed_km_per_s": 3.1, "lifetime_ps": 170, "percent_of_heat": 1.9}, {"branch": 3, "at": "q = (1/15, 0, 1/5)", "equivalent_wavevectors": 8, "frequency_cm-1": 57, "speed_km_per_s": 6.9, "lifetime_ps": 17, "percent_of_heat": 1.8}, {"branch": 3, "at": "q = (1/15, 1/15, 1/5)", "equivalent_wavevectors": 8, "frequency_cm-1": 66, "speed_km_per_s": 6.3, "lifetime_ps": 19, "percent_of_heat": 1.5}, {"branch": 1, "at": "q = (1/15, 0, 1/5)", "equivalent_wavevectors": 8, "frequency_cm-1": 25, "speed_km_per_s": 2.9, "lifetime_ps": 78, "percent_of_heat": 1.5}, {"branch": 3, "at": "q = (1/15, 0, 0)", "equivalent_wavevectors": 4, "frequency_cm-1": 47, "speed_km_per_s": 8.1, "lifetime_ps": 20, "percent_of_heat": 1.5}, {"branch": 1, "at": "q = (1/15, 1/15, 0)", "equivalent_wavevectors": 4, "frequency_cm-1": 23, "speed_km_per_s": 3.0, "lifetime_ps": 140, "percent_of_heat": 1.3}, {"branch": 3, "at": "q = (0, 0, 1/5)", "equivalent_wavevectors": 2, "frequency_cm-1": 40, "speed_km_per_s": 5.7, "lifetime_ps": 48, "percent_of_heat": 1.2}], "heat_capacity_weighted_anharmonic_linewidth_percent_of_frequency": 1.6, "cubic_forces_at_classical_thermal_displacements_percent_of_harmonic": 17, "four_phonon_percent_of_heat_carrying_phonons_scattering": 9, "tunnelling_percent_of_conductivity": 3}, "measured": ["Measured on MgF2 (P42/mnm): thermal conductivity 15.1 W/(m K) (293 K).", "Measured on MgF2 (P42/mnm): thermal conductivity 21 W/(m K) (single crystal, in the basal plane).", "Measured on MgF2 (P42/mnm): thermal conductivity 0.21 W/(cm K) (single crystal, along c, at 273 or 293 K).", "Measured on MgF2 (P42/mnm): thermal conductivity 14.7 W/(m K) (polycrystal, hot-pressed).", "Measured on MgF2 (P42/mnm): thermal conductivity 15 W/(m K) (293 K).", "Measured on MgF2 (rutile, P42/mnm): thermal conductivity 21 W/(m K) (single crystal, along c, 300 K)."], "ground_state": {"method": "r²SCAN", "program": "dft", "energy_above_hull_meV_per_atom": 41, "magnetic_order": "none"}, "notes_on_the_results": {"notes": ["The conductivity would be 11% higher without four-phonon scattering, and 2% lower in the relaxation-time approximation.", "Our own correction for the longest sound waves, which phono3py's mesh samples poorly, gives 7% of the conductivity.", "The grains' walls are taken to scatter every phonon. The conductivity in grains includes 0.53 W/(m K) of tunnelling, which was calculated again with the walls' scattering added to the modes' widths. The values by axis within one grain include tunnelling.", "Tunnelling isn't calculated again for the mean values without four-phonon scattering and with one isotope of each element, but is held at 0.53 W/(m K).", "By the fitted force constants, the lowest optical mode at Γ is 152 cm⁻¹, moving the atoms mostly perpendicular to c, with 95% of its kinetic energy on F; and the lowest mode of the waves that double the cell, at the zone-boundary point q = (0, 0, 1), is 68 cm⁻¹, moving the atoms mostly perpendicular to c, with 56% of its kinetic energy on F and 44% on Mg. A mode can be low because its atoms are heavy, so these shares needn't show which atom is held most loosely.", "A separate calculation of its harmonic spectrum, by frozen waves, found no imaginary mode at its own wavevectors.", "The remaining notes are on the crystal's structure and ground state.", "The crystal lies 41 meV per atom above another structure of this formula, one from the Materials Project in space group P4_2/mnm."]}, "run_times": {"this_property": ["Drawing of randomly displaced supercells: 1 s on 4 vCPUs (AMD EPYC).", "r²SCAN single point, 112 runs: from 6 s (18 atoms, 18 k-points) to 18 s (30 atoms, 16 k-points) on 4 vCPUs, summing to 17 min.", "r²SCAN DFPT permittivity and Born charges with their ground state (6 atoms, 147 k-points, further k-points of its own for the field's response): 9 s on 4 vCPUs (AMD EPYC).", "phono3py and FourPhonon, phonon Boltzmann transport with three-phonon scattering and randomly sampled four-phonon processes, after a fit of force constants to given forces (6 atoms, 2,250 three-phonon q-points): 4.1 min on 16 vCPUs (AMD EPYC).", "Together these used 2.2 vCPU-hours."]}}